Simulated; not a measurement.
{"formula": "Sr2NiWO6", "space_group": "I4/m", "property": "surface energy and band edges", "of": {"face": "(0 0 1)", "terminations": ["Sr2O2, with NiWO4 at 1.99 Å beneath it as cut", "NiWO4, with Sr2O2 at 1.99 Å beneath it as cut"]}, "method": {"name": "r²SCAN+U (U = 2.4 eV on Ni and 3 eV on W) on a slab, with HSE06 for the band edges that are marked so", "program": "dft", "known_error": "Magnets with a gap are untested, and on ten faces of other crystals ionisation energies were on average 0.8 eV too low in r²SCAN and 0.4 eV off in HSE06, and up to 1.7 and 1.1 too low. No slab in those tests had a U."}, "notes": ["The slab was started in the crystal's magnetic order, and no other was tried at the face.", "The band edges are the crystal's own, and leave out the face's states in the gap, which either side may hold.", "The moments are sizes, for each element's outermost atoms, however deep those lie. Each is within a sphere whose radius is about 0.4 of its atom's shortest bond, so a change in that bond at the face changes the value by that alone.", "The cut breaks 25.9 Sr–O (2.60 to 3.01 Å), 3.2 Ni–O (2.06 Å) and 3.2 W–O (1.92 Å) bonds per nm², for the two new faces together.", "The slab's two sides differ, so its energy and stress are their means, and any pair of numbers is in the order of the terminations.", "With a U, the d or f electrons at a face may have several states, and no other was sought.", "The slab is bare and stoichiometric. A learned potential (PET-OMat) chose its cut and starting positions, from which r²SCAN+U relaxed it, with its middle held. A reconstruction may have been missed.", "The values leave out spin–orbit coupling.", "The remaining notes are on the crystal's structure and ground state.", "In our tests on oxides of divalent Mn or Ni, the gap in r²SCAN with a U was mostly too narrow, by up to 1.8 eV.", "r²SCAN+U can choose the wrong magnetic order, or give one to a crystal that really has none."], "values": {"mean_surface_energy_J_per_m2": 1.33, "ionisation_energy_eV": [4.43, 6.38], "electron_affinity_eV": [0.93, 2.88], "ionisation_energy_hse06_eV": [5.01, 7.0], "electron_affinity_hse06_eV": [0.65, 2.65], "filled_surface_states_above_valence_top_eV": 0.69, "mean_tensile_surface_stress_averaged_over_directions_N_per_m": 1.7, "outer_atoms_move_out_from_slab_middle_A": [{"O": 0.04, "Sr": -0.13}, {"O": -0.04, "Ni": -0.04, "W": -0.19}], "moment_within_spheres_of_topmost_atoms_μB": [{"Ni": 1.69}, {"Ni": 1.7}], "their_moment_within_spheres_in_the_crystal_μB": [{"Ni": 1.71}, {"Ni": 1.71}]}, "structure": {"cell": {"a": 5.555, "c": 7.967}, "sites": [["Sr", "4d", 0, 0.5, 0.25], ["Ni", "2a", 0, 0, 0], ["W", "2b", 0, 0, 0.5], ["O", "4e", 0, 0, 0.2591], ["O", "8h", 0.2221, 0.2961, 0]], "relaxed_in": "r²SCAN+U (U = 2.4 eV on Ni and 3 eV on W)", "starting_structure": "a measured one from the Crystallography Open Database", "slab": {"atoms": 100, "thickness_A": 19.9, "surface_cell": {"a": 5.56, "b": 11.11, "gamma": 90.0}}}, "ground_state": {"method": "r²SCAN+U", "program": "dft", "energy_above_hull_meV_per_atom": 0, "magnetic_order": "antiferromagnetic"}, "notes_on_the_results": {"notes": ["Another cut of this face gives 1.39 J/m²."]}, "run_times": {"this_property": ["The learned potential PET-OMat, first guess at the structure, which DFT may not use (20 atoms): 10 s on 4 vCPUs (AMD EPYC).", "The learned potential PET-OMat, screening and relaxations of candidate slabs, 4 runs: from 78 s (at most 96 atoms, 1 face) to 5.3 min (at most 96 atoms, 11 faces) on 16 vCPUs (AMD EPYC), summing to 12 min.", "r²SCAN+U relaxation in a fixed cell (80 atoms, 4 k-points, spin-polarised, cell with vacuum, 7 steps): 7 s on one H100 GPU.", "r²SCAN+U relaxation in a fixed cell, 2 runs (6 k-points, spin-polarised, cell with vacuum): 84 s (60 atoms, 6 steps) and 86 s (80 atoms, 7 steps) on 16 vCPUs (AMD EPYC).", "r²SCAN+U single point, 2 runs (80 atoms, spin-polarised, cell with vacuum): 5 s (9 k-points) and 6 s (12 k-points) on one H100 GPU.", "r²SCAN+U single point (20 atoms, 81 k-points, spin-polarised): 10 s on 16 vCPUs (AMD EPYC).", "r²SCAN+U single point, 3 runs (spin-polarised): from 40 s (20 atoms, 56 k-points) to 10 min (60 atoms, 8 k-points, cell with vacuum) on 4 vCPUs, summing to 12 min.", "r²SCAN+U relaxation in a fixed cell, 5 runs (spin-polarised, cell with vacuum): from 45 s (60 atoms, 6 k-points, 7 steps) to 5.4 min (120 atoms, 4 k-points, 8 steps) on 16 vCPUs, summing to 14 min.", "r²SCAN+U single point, 10 runs (spin-polarised, cell with vacuum): from 28 s (60 atoms, 6 k-points) to 6.0 min (120 atoms, 12 k-points) on 16 vCPUs, summing to 20 min.", "r²SCAN+U single point with band energies, 5 runs (spin-polarised): from 14 s (20 atoms, 32 k-points, bands at 1 k-point) to 11 min (100 atoms, 8 k-points, bands at 22 k-points, cell with vacuum) on 16 vCPUs, summing to 23 min.", "r²SCAN+U single point with band energies (20 atoms, 24 k-points, bands at 1 k-point, spin-polarised): 39 s on 4 vCPUs (Intel Xeon).", "HSE06 single point with band energies (20 atoms, 24 k-points, bands at 2 k-points, spin-polarised): 66 s on 16 vCPUs (AMD EPYC).", "HSE06 single point, 4 runs (spin-polarised, cell with vacuum): from 3.0 min to 8.1 min (both of those: 60 atoms, 6 k-points) on 16 vCPUs, summing to 20 min.", "Together these used 26 vCPU-hours and 17 s of an H100.", "These runs were for 4 cuts of its faces together."]}}